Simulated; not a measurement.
{"formula": "Rb2Cd(CO3)2", "space_group": "R-3m", "property": "band gap", "method": {"name": "HSE06, without phonons or spin–orbit coupling, but for the values that name the coupling", "program": "dft", "known_error": "In our tests on crystals other than halides to which it gave 4 to 6 eV, HSE06 missed 14 measured band gaps by 0.4 eV on average, nearly always too narrow, and 28 edges of absorption by as much, either way."}, "values": {"band_gap_eV": 4.67, "gap_type": "direct", "valence_top_at": "Γ", "conduction_bottom_at": "Γ", "least_direct_gap_eV": 4.67, "band_gap_with_spin_orbit_eV": 4.67}, "structure": {"cell": {"a": 5.425, "c": 18.507}, "sites": [["Rb", "6c", 0, 0, 0.2093], ["Cd", "3a", 0, 0, 0], ["C", "6c", 0, 0, 0.4059], ["O", "18h", 0.1374, 0.8626, 0.5924]], "relaxed_in": "r²SCAN", "starting_structure": "a calculated one, made by putting other elements into a structure from the Materials Project or the Crystallography Open Database and relaxing it with the learned potential PET-OMat"}, "ground_state": {"method": "r²SCAN", "program": "dft", "energy_above_hull_meV_per_atom": 9, "band_gap_eV": 3.39, "magnetic_order": "none"}, "notes_on_the_results": {"notes": ["Spin–orbit coupling doesn't change the gap in r²SCAN on this structure, and so is taken not to change HSE06's."]}, "run_times": {"this_property": ["HSE06 single point with band energies (11 atoms, 36 k-points, bands at 3 k-points): 9 s on 16 vCPUs (AMD EPYC 9R45).", "r²SCAN+SOC single point with band energies (11 atoms, 108 k-points, with a search for the band edges over many further k-points): 8 s on 16 vCPUs (Intel Xeon).", "Together these used 4.5 vCPU-minutes.", "Of these, the runs added for a study of the band edges with spin–orbit coupling (methods run: r²SCAN+SOC) used 2.1 vCPU-minutes.", "A calculation may also rest on runs that weren't added for it."]}}